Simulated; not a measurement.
{"formula": "Sr2Pd2Bi", "space_group": "Immm", "property": "Bader charges", "method": {"name": "r²SCAN+rVV10, with Bader's analysis of the density", "program": "our DFT code", "known_error": "In our tests on over 100 crystals, our DFT code's and VASP's mean charges of an element differed by 0.01 e in the median, and by about 0.3 e at most, in perchlorates, where our DFT code's match a calculation with all the electrons."}, "notes": ["A Bader charge is not an oxidation state: in a salt it's usually smaller, and in an alloy it also counts how the atoms share the space.", "Our own script averages the atoms' charges, and gives any maximum of the density on a bond between two like atoms of a non-metal or metalloid to those atoms.", "Electrons between the atoms, as in an electride, count as an atom's unless the density has a maximum there.", "The values leave out spin–orbit coupling."], "values": {"mean_charges_e": {"Sr": 1.35, "Pd": -0.96, "Bi": -0.78}, "mean_basin_volumes_Å3": {"Sr": 19.6, "Pd": 26.9, "Bi": 35.7}}, "structure": {"cell": {"a": 4.678, "b": 6.075, "c": 9.053}, "sites": [["Sr", "4i", 0, 0, 0.2962], ["Pd", "4g", 0, 0.2768, 0], ["Bi", "2b", 0, 0.5, 0.5]], "relaxed_in": "r²SCAN+rVV10", "starting_structure": "a calculated one from the Alexandria database"}, "ground_state": {"method": "r²SCAN+rVV10", "program": "our DFT code", "energy_above_hull_meV_per_atom": 58, "magnetic_order": "none"}, "run_times": {"this_property": ["Our DFT code, r²SCAN+rVV10 single point with Bader charges (5 atoms, 756 k-points): 21 s on 4 vCPUs (AMD EPYC)."]}}